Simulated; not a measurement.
{"formula": "RuSbS", "space_group": "P2_1/c", "property": "spin–orbit splittings at the band edges", "method": {"name": "r²SCAN with spin–orbit coupling", "program": "dft", "known_error": "In our tests on 11 semiconductors with no atom heavier than tellurium, r²SCAN's split-off energies were typically 5% under the measured ones (in Carrier and Wei, arXiv:cond-mat/0403409), while its gaps are usually too narrow, and its spin splittings have had only one test against measurement (Sakano et al., arXiv:1205.3005)."}, "notes": ["The bands, and so the gap, were made self-consistent with spin–orbit coupling, with no atom moved.", "The crystal has an inversion, which with time reversal keeps every level twofold, so no band's spins are split.", "Coordinates of k are in the reciprocal axes of the conventional cell."], "caution": "The crystal's structure or ground state is in some doubt; see the notes after the results.", "structure": {"cell": {"a": 6.221, "b": 6.158, "c": 6.232, "beta": 111.59}, "sites": [["Ru", "4e", 0.204, 0.0124, 0.1974], ["Sb", "4e", 0.3506, 0.6287, 0.1291], ["S", "4e", 0.1471, 0.1321, 0.8204]], "relaxed_in": "r²SCAN", "starting_structure": "a calculated one from the Materials Project"}, "values": {"r²SCAN_gap_without_the_coupling_eV": 1.05, "r²SCAN_gap_with_the_coupling_eV": 1.05, "valence_top_at": "zone-boundary point k = (0.5, 0, 0)", "conduction_bottom_at": "Γ", "valence_spin_splitting_meV": 0, "valence_spin_splitting_coefficient_α_eV_Å": 0, "conduction_spin_splitting_meV": 0, "conduction_spin_splitting_coefficient_α_eV_Å": 0}, "ground_state": {"method": "r²SCAN", "program": "dft", "energy_above_hull_meV_per_atom": 0, "magnetic_order": "none"}, "notes_on_the_results": {"notes": ["Without the coupling, neither edge is a threefold level that lies clear of the other bands, so no split-off energy is given.", "The remaining notes are on the crystal's structure and ground state.", "Without spin–orbit coupling, a narrow gap in r²SCAN of a compound of Sb, Te, Hg or Tl can be too wide as well as too narrow."]}, "run_times": {"this_property": ["r²SCAN+SOC single point with band energies (12 atoms, 40 k-points, with a search for the band edges over many further k-points): 12 s on 16 vCPUs (AMD EPYC)."]}}